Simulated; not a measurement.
{"formula": "BiAsO4", "space_group": "Pmn2_1", "property": "electric field gradients and quadrupole couplings", "method": {"name": "r²SCAN", "program": "dft", "known_error": "In our tests on 74 crystals, 83 quadrupole couplings of various elements lay typically 10% from the measured ones, and within 25% four times in five, though small ones can be far off."}, "notes": ["The gradients are for atoms at rest. Vzz is the tensor's principal value of largest size. A coupling is the size of eQVzz/h, for the isotope's tabulated quadrupole moment Q (Stone, IAEA, INDC(NDS)-0833, 2021, and for Bi arXiv:2503.19488). A site's number counts its element's sites in the structure's order. The gradients are calculated with harder PAW data than usual, which can change the gradients at elements other than Bi by about a tenth.", "Spin–orbit coupling is left out, which can move the gradients at and beside Bi. In our tests it moved some heavy elements' by next to nothing, and Bi's in Bi₂Se₃ by over half.", "The remaining notes are on the crystal's structure and ground state.", "With spin–orbit coupling a gap in r²SCAN is usually too narrow, so it needn't be nearer the real one than the gap without."], "caution": "Some of these results are doubtful; see the notes after them.", "structure": {"cell": {"a": 7.094, "b": 5.035, "c": 4.904}, "sites": [["Bi", "2a", 0, 0.1026, 0], ["As", "2a", 0, 0.6634, 0.4612], ["O", "2a", 0, 0.3377, 0.4009], ["O", "2a", 0, 0.6912, 0.8032], ["O", "4b", 0.1818, 0.8339, 0.3124]], "relaxed_in": "r²SCAN", "starting_structure": "a calculated one from the Alexandria database"}, "values": {"sites": {"Bi": {"Vzz_1e21_V_per_m2": -17.9, "asymmetry": 0.54, "Vzz_axis": "towards a neighbouring O", "isotope": "209Bi", "quadrupole_coupling_size_MHz": 183, "highest_NQR_line_MHz": 29.7}, "As": {"Vzz_1e21_V_per_m2": 5.39, "asymmetry": 0.61, "isotope": "75As", "quadrupole_coupling_size_MHz": 40.6, "highest_NQR_line_MHz": 21.5}, "O1": {"Vzz_1e21_V_per_m2": 12.9, "asymmetry": 0.29, "isotope": "17O", "quadrupole_coupling_size_MHz": 8.01, "highest_NQR_line_MHz": 2.36}, "O2": {"Vzz_1e21_V_per_m2": 11.9, "asymmetry": 0.47, "isotope": "17O", "quadrupole_coupling_size_MHz": 7.34, "highest_NQR_line_MHz": 2.12}, "O3": {"Vzz_1e21_V_per_m2": 11.3, "asymmetry": 0.82, "isotope": "17O", "quadrupole_coupling_size_MHz": 6.99, "highest_NQR_line_MHz": 1.9}}}, "ground_state": {"method": "r²SCAN", "program": "dft", "energy_above_hull_meV_per_atom": 37, "magnetic_order": "none"}, "notes_on_the_results": {"notes": ["By Löwdin's projections, Bi's p orbital along the axis of Vzz holds 0.49 electrons, and the two across it 0.48 each on average. These counts move charge from anions to cations, so they compare only between sites with like neighbours, and to about 0.03 electron. In our tests an imbalance of under 0.2 electron followed the gradient poorly.", "Where the asymmetry is near 1, Vzz's sign and axis say little.", "The remaining notes are on the crystal's structure and ground state.", "The crystal lies 37 meV per atom above another structure of this formula, a measured one (COD 9011234) in space group P2_1/c.", "Without spin–orbit coupling, a wide gap in r²SCAN of an oxide of Bi is typically within about 10% of the measured edge of absorption."]}, "run_times": {"this_property": ["r²SCAN single point with electric field gradients (12 atoms, 216 k-points, 800 eV cutoff): 51 s on 4 vCPUs (Intel Xeon).", "r²SCAN single point (12 atoms, 216 k-points): 41 s on 4 vCPUs (Intel Xeon).", "Together these used 6.1 vCPU-minutes."]}}